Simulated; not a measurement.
{"formula": "Zr8O2N3", "space_group": "C2/m", "property": "orbital make-up of the electronic states", "method": {"name": "r²SCAN, with Löwdin's projections of the states", "program": "our DFT code", "known_error": "In our tests on 61 crystals, our DFT code and VASP agreed within 0.05 eV on a centre and 1 point on a share nine times in ten, but another choice of orbitals often changes a share by 10 to 60% of itself, and typically moves a centre by 0.1 eV, or by 0.3 for an early metal's d and 0.7 for a metal's p."}, "notes": ["Our DFT code projects the states on free atoms' orbitals, made orthogonal by Löwdin's method, and our own script averages over energy, so counts and shares are approximate.", "A shell's centre is the mean energy of the middle 80% of its filled states, over all its element's atoms, and its marks are the means around their 10% and 90% points. Its count includes its share of the bonds, so a formally empty shell has one too.", "What a shell has below the lowest energy that is counted, as in the 2s bands of N, O and F, is left out, so its count can be short.", "Energies are from the Fermi level, and states are counted down to −12 eV. A shell may have gaps between its marks, so its centre is a mean and needn't be a level. Weight in a distant band can pull a mark far out, and the centre too.", "Densities of states are of both spins, and are converged to about 5%, except beside narrow peaks and in dips. Those at the Fermi level are averaged over about 0.1 eV, so beside a steep edge they take in its tail.", "The rest of the states lies in shells that aren't named, such as most elements' outer s, or in no orbital, as between the atoms. Most metals' empty p shells aren't projected on, so their neighbours' counts and shares take in part of that weight."], "values": {"filled_shells": {"Zr 4d": {"electrons_per_atom": 2.7, "centre_eV": -2.42, "lower_mark_eV": -6.3, "upper_mark_eV": -0.4}, "O 2p": {"electrons_per_atom": 4.8, "centre_eV": -6.97, "lower_mark_eV": -7.5, "upper_mark_eV": -5.1}, "N 2p": {"electrons_per_atom": 4.1, "centre_eV": -4.99, "lower_mark_eV": -5.9, "upper_mark_eV": -3.8}}, "states_at_the_fermi_level_per_eV_per_atom": 0.47, "mean_states_per_eV_per_atom_in_ranges_from_the_fermi_level": {"−1.5 to 0 eV": 0.58, "−0.3 to 0 eV": 0.45, "0 to 0.3 eV": 0.49, "0 to 1.5 eV": 0.43}, "shares_at_the_fermi_level_percent": {"Zr 4d": 80, "N 2p": 7, "O 2p": 3, "the rest": 11}, "states_at_the_fermi_level_per_eV_per_atom_of_its_element": {"Zr 4d": 0.61, "O 2p": 0.097, "N 2p": 0.14}}, "structure": {"cell": {"a": 10.488, "b": 6.536, "c": 5.626, "beta": 90.71}, "sites": [["Zr", "4i", 0.1213, 0, 0.6718], ["Zr", "4i", 0.3789, 0, 0.3338], ["Zr", "8j", 0.1243, 0.2444, 0.1686], ["O", "4i", 0.2587, 0, 0.9947], ["N", "2a", 0, 0, 0], ["N", "4h", 0, 0.2474, 0.5]], "relaxed_in": "r²SCAN", "starting_structure": "a calculated one from the Alexandria database"}, "ground_state": {"method": "r²SCAN", "program": "our DFT code", "energy_above_hull_meV_per_atom": 49, "magnetic_order": "none"}, "notes_on_the_results": {"notes": ["Within 1.5 eV of the Fermi level the density of states, per eV and atom and averaged over about 0.1 eV, is highest (0.80) at the lower end of that range. Within 1.5 eV of the Fermi level it is lowest (0.36) at +1.25 eV."]}, "run_times": {"this_property": ["Our DFT code, r²SCAN single point with density of states (13 atoms, 7×7×7 k-mesh, 12×12×12 k-mesh for the density of states): 29 s on 16 vCPUs (AMD EPYC)."]}}